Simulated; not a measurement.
{"formula": "BaZnAl3", "space_group": "I4mm", "property": "orbital make-up of the electronic states", "method": {"name": "r²SCAN, with Löwdin's projections of the states", "program": "our DFT code", "known_error": "In our tests on 61 crystals, our DFT code and VASP agreed within 0.05 eV on a centre and 1 point on a share nine times in ten, but another choice of orbitals often changes a share by 10 to 60% of itself, and typically moves a centre by 0.1 eV, or by 0.3 for an early metal's d and 0.7 for a metal's p."}, "notes": ["Our DFT code projects the states on free atoms' orbitals, made orthogonal by Löwdin's method, and our own script averages over energy, so counts and shares are approximate.", "A shell's centre is the mean energy of the middle 80% of its filled states, over all its element's atoms, and its marks are the means around their 10% and 90% points. Its count includes its share of the bonds, so a formally empty shell has one too.", "In our tests against measurement (in arXiv:1505.05245 and arXiv:2007.11150), r²SCAN put the d states of Zn and Cd 1.6 to 3.2 eV too high.", "Energies are from the Fermi level, and states are counted down to −17 eV. A shell may have gaps between its marks, so its centre is a mean and needn't be a level. Weight in a distant band can pull a mark far out, and the centre too.", "Densities of states are of both spins, and are converged to about 5%, except beside narrow peaks and in dips. Those at the Fermi level are averaged over about 0.1 eV, so beside a steep edge they take in its tail.", "The rest of the states lies in shells that aren't named, such as most elements' outer s, or in no orbital, as between the atoms. Most metals' empty p shells aren't projected on, so their neighbours' counts and shares take in part of that weight.", "The empty d shell of Ba is projected on for the shares, and not for the counts.", "The d shell of Ba is wide enough to take in part of the neighbours' states, so its weight at the Fermi level can be too high.", "These states are calculated without spin–orbit coupling, which would split Ba 5p."], "structure": {"cell": {"a": 4.443, "c": 11.504}, "sites": [["Ba", "2a", 0, 0, 0], ["Zn", "2a", 0, 0, 0.3819], ["Al", "2a", 0, 0, 0.6157], ["Al", "4b", 0, 0.5, 0.2535]], "relaxed_in": "r²SCAN", "starting_structure": "a guess, made by putting other elements into another crystal's structure, and relaxing or resizing it with learned potentials"}, "values": {"filled_shells": {"Ba 5p": {"electrons_per_atom": 5.9, "centre_eV": -13.26, "lower_mark_eV": -13.4, "upper_mark_eV": -12.0}, "Zn 3d": {"electrons_per_atom": 9.9, "centre_eV": -7.37, "lower_mark_eV": -7.5, "upper_mark_eV": -7.2}, "Al 3p": {"electrons_per_atom": 2.6, "centre_eV": -2.62, "lower_mark_eV": -7.2, "upper_mark_eV": -0.5}}, "states_at_the_fermi_level_per_eV_per_atom": 0.34, "mean_states_per_eV_per_atom_in_ranges_from_the_fermi_level": {"−1.5 to 0 eV": 0.5, "−0.3 to 0 eV": 0.41, "0 to 0.3 eV": 0.25, "0 to 1.5 eV": 0.31}, "shares_at_the_fermi_level_percent": {"Al 3p": 59, "Ba 5d": 25, "Zn 3d": 1, "the rest": 16}, "states_at_the_fermi_level_per_eV_per_atom_of_its_element": {"Ba 5d": 0.42, "Zn 3d": 0.01, "Al 3p": 0.33}}, "ground_state": {"method": "r²SCAN", "program": "our DFT code", "energy_above_hull_meV_per_atom": 0, "magnetic_order": "none"}, "notes_on_the_results": {"notes": ["Within 1.5 eV of the Fermi level the density of states, per eV and atom and averaged over about 0.1 eV, is highest (0.69) at −1.00 eV. It stays above half of that from −2.28 to −0.03 eV, which reaches beyond those 1.5 eV. Within 1.5 eV of the Fermi level it is lowest (0.17) at +0.75 eV."]}, "run_times": {"this_property": ["Our DFT code, r²SCAN single point with density of states, 2 runs (5 atoms, 9×9×9 k-mesh, 16×16×16 k-mesh for the density of states): 41 to 42 s each on 4 vCPUs (AMD EPYC).", "Of these, the runs added for the analysis of the shells (methods run: r²SCAN) used 2.7 vCPU-minutes.", "Of these, the runs added for the analysis of the Fermi level (methods run: r²SCAN) used 2.8 vCPU-minutes.", "A calculation may also rest on runs that weren't added for it."]}}